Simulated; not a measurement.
{"what": "The passage of one Y atom through graphene with a divacancy whose 4 rim atoms each carry one H.", "series": ["Metals through graphene with a divacancy whose 4 rim atoms each carry one H (the metal changes)", "Y through openings in graphene (the opening changes)"], "method": "Plane-wave PAW DFT in our DFT code, with a smooth cutoff about 510 eV, Gaussian smearing of 0.05 eV, a dipole correction and a search for lower electronic states at each minimum and top. Structures, and every value that names no other method, are from r²SCAN+rVV10 on a shifted 2×2 k-mesh, at its own lattice constant. The values of HSE06+rVV10, rev-vdW-DF2, RPBE are single points at those structures, and not their own minima or saddles. HSE06's rVV10 has our DFT code's own fitted damping. RPBE has no dispersion. Each value under energies includes the change that r²SCAN+rVV10 gave on a shifted 4×4 k-mesh. The periodic cell is neutral, with one guest, and the sheet free-standing, with no substrate, metal film or field. Energies are static, with no zero-point or thermal terms, and with collinear spin and no spin–orbit coupling.", "search": "The learned potential PET-MAD-S 1.6 proposed the structures: it dropped the atom on up to ten spots of each face (or of one, where they're alike) and put it at 16 random places in the sheet, all within 2.5 Å of the defect's middle, and relaxed 12 ways through, of which 1 had its minima relaxed in DFT. The minima and tops given here were then relaxed in r²SCAN+rVV10, with every atom free and the cell fixed, the tops by a climbing elastic band. The atom was also dropped into the widest channel in r²SCAN+rVV10 itself. The path is the lowest over all those hops, which may be joined through copies by symmetry. Hops that looked far lower than the highest weren't climbed. No path was tried on which the atom stays behind in place of one of the sheet's, so a lower route may exist.", "lab_check": "The barriers are unchecked, as we found no measured one for a metal's passage through a known opening. Against related measurements, mostly on supported sheets or bulk crystals, r²SCAN+rVV10 missed two of our marks. Taking a top under the free atom's energy plus 0.3 eV as passable, it gave 4 of 5 reported outcomes (3 of them inferred with DFT's help), but not the only one that was blocked, Au at bilayer silica. For K on graphene it gave a binding 46% (0.46 eV) stronger, and a height just over 7% lower, than those on graphite, against marks of 25% and 7%. It met our marks on 6 bond lengths in graphene's holes (1.2% off on average; 4 are EXAFS fits of N-doped carbon powders) and on adatoms' sites and magnetism (5 of 6 right, but not Co's site).", "known_errors": "The search can miss a lower path or minimum. A second one, with other random starts and twice the effort, moved 5 of 58 random cases' barriers by over 0.1 eV: one down by 0.4 eV (53%), and four up by 8 to 14%. Another learned potential led DFT to a barrier over 0.1 eV lower in 2 of 27 (by 4 to 5%), and to such a deeper minimum in 1 of 28 (by 7% of its binding). Cells about twice as large moved 10 barriers by 0.05 eV on average (1.5% of their mean, but 45% of the smallest), and their binding energies by up to 7%, though the cases that depend most on the k-mesh weren't among them. In 4 cases VASP, on the same structures, differed by up to 0.02 eV in the barrier (at most 8%) and up to 0.13 eV in the binding energy (29% of that one).", "definitions": "A minimum counts if the guest has pulled none of the sheet's atoms from its place and lies within 3.3 Å of the defect's axis, or else only where no other was found. A landing is the lowest such one that an atom dropped from that side relaxed into, which can lie within the sheet, or at which the proposed paths stopped at over 0.5 Å from the middle on that side, if the way from there has the same top. A barrier is the path's top over that landing, so it leaves out the energy to get away again afterwards. The binding energy is the free atom's and the empty sheet's, less that of the deepest minimum that counts, which needn't lie on the path. A height is over the sheet's middle plane, as that lies about the atom. The solid metal is hcp Y.", "empty_sheet": {"cell": "C70H4", "unstrained_lattice_constant_A": 2.455, "faces_are_alike": true, "widest_straight_channel_radius_to_the_nuclei_A": 1.35, "buckling_A": 1.16, "cell_moment_muB": {"r²SCAN+rVV10": 0.0, "HSE06+rVV10": 0.0, "rev-vdW-DF2": 0.0, "RPBE": 0.0}, "work_function_of_the_upper_face_eV": 4.27, "about": "This is the lowest form that was found from starts near the plain cut. One whose atoms have hopped to other sites could be lower.", "largest_move_as_the_opening_relaxed_A": 1.48}, "free_atom_moment_muB": {"r²SCAN+rVV10": 1.0, "HSE06+rVV10": 1.0, "rev-vdW-DF2": 1.0, "RPBE": 1.0}, "energies": {"barrier_from_above_eV": {"r²SCAN+rVV10": 1.84, "HSE06+rVV10": 1.96, "rev-vdW-DF2": 1.66, "RPBE": 1.62}, "binding_energy_eV": {"r²SCAN+rVV10": 2.86, "HSE06+rVV10": 2.83, "rev-vdW-DF2": 2.81, "RPBE": 2.06}, "top_over_the_free_atom_eV": {"r²SCAN+rVV10": -0.73, "HSE06+rVV10": -0.57, "rev-vdW-DF2": -0.83, "RPBE": -0.15}, "top_over_the_deepest_minimum_eV": {"r²SCAN+rVV10": 2.13, "HSE06+rVV10": 2.26, "rev-vdW-DF2": 1.97, "RPBE": 1.91}, "deepest_minimum_over_the_solid_metal_eV": {"r²SCAN+rVV10": 1.48}, "top_over_the_solid_metal_eV": {"r²SCAN+rVV10": 3.6}, "deepest_minimum_over_an_adatom_on_the_perfect_sheet_eV": {"r²SCAN+rVV10": -1.11, "HSE06+rVV10": -1.14, "rev-vdW-DF2": -1.11, "RPBE": -1.11}, "top_over_an_adatom_on_the_perfect_sheet_eV": {"r²SCAN+rVV10": 1.02, "HSE06+rVV10": 1.12, "rev-vdW-DF2": 0.86, "RPBE": 0.8}}, "agreement": {"barrier_from_above": "The 4 functionals span 0.34 eV (18% of r²SCAN+rVV10's value), and agree on the sign.", "binding_energy": "The 4 functionals span 0.80 eV (28% of r²SCAN+rVV10's value), and agree on the sign.", "top_over_the_free_atom": "The 4 functionals span 0.68 eV (93% of r²SCAN+rVV10's value), and agree on the sign."}, "rates": {"about": "log₁₀ of the passages a second of an atom at the upper landing, by Arrhenius's law with an assumed, and not calculated, attempt frequency of 10¹³ per second. It leaves out getting away on the far side, and the atom's leaving by easier ways.", "at_100_C": {"r²SCAN+rVV10": -11.9, "HSE06+rVV10": -13.5, "rev-vdW-DF2": -9.4, "RPBE": -8.9, "spread_in_decades": 4.6}, "at_400_C": {"r²SCAN+rVV10": -0.8, "HSE06+rVV10": -1.7, "rev-vdW-DF2": 0.6, "RPBE": 0.9, "spread_in_decades": 2.5}}, "landing_from_above": {"height_A": 1.32, "nearest_neighbours_A": {"H": [2.27, 2.33], "C": [2.36, 2.4, 2.43, 2.46, 2.63, 2.64]}, "guest_hirshfeld_moment_muB": 0.0, "guest_bader_charge_e": 1.77, "largest_move_of_a_sheet_atom_A": 1.59, "cell_moment_muB": {"r²SCAN+rVV10": 0.0, "HSE06+rVV10": 0.0, "rev-vdW-DF2": 0.0, "RPBE": 0.0}, "work_function_of_the_upper_face_eV": 3.24}, "deepest_minimum": {"height_A": 1.18, "nearest_neighbours_A": {"C": [2.41, 2.41, 2.42, 2.43, 2.82, 2.82, 2.85, 2.85]}, "guest_hirshfeld_moment_muB": 0.0, "guest_bader_charge_e": 1.77, "largest_move_of_a_sheet_atom_A": 2.39, "cell_moment_muB": {"r²SCAN+rVV10": 0.0, "HSE06+rVV10": 0.0, "rev-vdW-DF2": 0.0, "RPBE": 0.0}, "about_the_moments": "On the finer k-mesh r²SCAN+rVV10 gives the cell 0.75 μB, so these moments, and the splitting of any levels, come partly from the coarser one.", "work_function_of_the_upper_face_eV": 3.3}, "top_of_the_path": {"height_A": -0.0, "nearest_neighbours_A": {"C": [2.27, 2.27, 2.27, 2.27, 2.73, 2.73, 2.73, 2.73], "H": [2.28, 2.28, 2.28, 2.28]}, "guest_hirshfeld_moment_muB": 0.04, "guest_bader_charge_e": 1.7, "largest_move_of_a_sheet_atom_A": 0.99, "cell_moment_muB": {"r²SCAN+rVV10": 0.99, "HSE06+rVV10": 1.0, "rev-vdW-DF2": 0.0, "RPBE": 0.0}, "about_the_moments": "On the finer k-mesh r²SCAN+rVV10 gives the cell 0.75 μB, so these moments, and the splitting of any levels, come partly from the coarser one.", "work_function_of_the_upper_face_eV": 3.84, "energy_of_bending_the_sheet_alone_eV": 3.3}, "path": {"about": "From above to below, in r²SCAN+rVV10, without the finer mesh. Energies count from the landing from above, and the images' include the smearing's entropy.", "steps": [{"minimum_eV": 0.0, "height_A": 1.32, "nearest_neighbours_A": {"H": [2.27, 2.33], "C": [2.36, 2.4, 2.43, 2.46, 2.63, 2.64]}}, {"hop": "climbed", "top_eV": 0.41, "images_height_A": [1.32, 1.43, 1.54, 1.4, 1.3], "images_eV": [0.0, 0.14, 0.41, 0.29, 0.08], "images_cell_moment_muB": [0, 0, 0, 0, 0]}, {"minimum_eV": 0.08, "height_A": 1.3, "nearest_neighbours_A": {"H": [2.37, 2.37], "C": [2.37, 2.37, 2.4, 2.4, 2.65, 2.65]}}, {"hop": "climbed", "top_eV": 1.91, "images_height_A": [1.3, 1.07, -0.0, -1.05, -1.3], "images_eV": [0.08, 0.39, 1.93, 0.43, 0.08], "images_cell_moment_muB": [0, 0, 0, 0, 0]}, {"minimum_eV": 0.08, "height_A": -1.3, "nearest_neighbours_A": {"H": [2.37, 2.37], "C": [2.37, 2.37, 2.4, 2.4, 2.65, 2.65]}}, {"hop": "a copy of another by symmetry", "top_eV": 0.41, "images_height_A": [-1.3, -1.4, -1.54, -1.43, -1.32], "images_eV": [0.08, 0.29, 0.41, 0.14, 0.0], "images_cell_moment_muB": [0, 0, 0, 0, 0]}, {"minimum_eV": 0.0, "height_A": -1.32, "nearest_neighbours_A": {"H": [2.27, 2.33], "C": [2.36, 2.4, 2.43, 2.46, 2.63, 2.64]}}], "crosses_this_far_from_the_axis_A": 0.0}, "structures": {"about": "Cartesian positions in Å, from r²SCAN+rVV10, of the guest and of 24 of the sheet's atoms about its way.", "cell": [[14.728, 0.0, 0.0], [-7.364, 12.755, 0.0], [0.0, 0.0, 14.0]], "empty": ["C -1.83 2.49 0.25", "C -0.61 1.87 0.58", "C -1.84 3.91 0.16", "C 0.61 -1.87 -0.58", "C 1.83 -2.49 -0.25", "C 1.92 0.40 0.58", "C 3.07 -0.34 0.25", "C 0.61 2.52 0.52", "C 1.87 1.79 0.52", "C 0.62 3.92 0.30", "C 3.05 -1.76 0.00", "C 4.30 0.36 0.16", "C 3.08 2.50 0.30", "C -3.08 -2.50 -0.30", "C -3.07 0.34 -0.25", "C -1.92 -0.40 -0.58", "C -3.05 1.76 0.00", "C -0.62 -3.92 -0.30", "C -1.87 -1.79 -0.52", "C -0.61 -2.52 -0.52", "H -1.04 0.14 -0.86", "H -0.64 0.83 0.86", "H 1.04 -0.14 0.86", "H 0.64 -0.83 -0.86"], "landing_from_above": ["Y -0.37 -0.46 1.00", "C -1.82 2.47 -0.06", "C -0.56 1.82 0.08", "C -1.85 3.88 0.11", "C 0.61 -1.88 -0.67", "C 1.82 -2.49 -0.24", "C 1.83 0.36 0.70", "C 3.05 -0.36 0.25", "C 0.65 2.53 0.37", "C 1.85 1.82 0.51", "C 0.62 3.94 0.36", "C 3.04 -1.75 -0.01", "C 4.27 0.35 0.20", "C 3.07 2.50 0.41", "C -3.10 -2.52 -0.31", "C -3.10 0.34 -0.47", "C -1.94 -0.43 -0.85", "C -3.06 1.76 -0.27", "C -0.64 -3.94 -0.24", "C -1.90 -1.84 -0.63", "C -0.65 -2.55 -0.58", "H -1.30 -0.01 -1.62", "H -0.32 1.07 -0.68", "H 1.74 0.13 1.81", "H 0.69 -0.92 -1.17"], "deepest_minimum": ["Y -0.01 -0.01 0.79", "C -1.84 2.51 -0.33", "C -0.56 1.90 -0.59", "C -1.84 3.90 -0.02", "C 0.56 -1.90 -0.60", "C 1.84 -2.52 -0.33", "C 1.93 0.46 -0.59", "C 3.10 -0.34 -0.33", "C 0.66 2.56 -0.23", "C 1.89 1.85 -0.23", "C 0.63 3.93 0.12", "C 3.07 -1.77 -0.30", "C 4.30 0.35 -0.02", "C 3.09 2.51 0.12", "C -3.09 -2.51 0.13", "C -3.10 0.34 -0.33", "C -1.93 -0.46 -0.60", "C -3.07 1.77 -0.30", "C -0.63 -3.93 0.13", "C -1.89 -1.85 -0.22", "C -0.66 -2.56 -0.22", "H -1.37 -0.23 -1.50", "H -0.49 1.28 -1.48", "H 1.35 0.21 -1.48", "H 0.49 -1.30 -1.50"], "top_of_the_path": ["Y 0.00 0.00 0.00", "C -1.86 2.50 0.36", "C -0.69 1.93 0.97", "C -1.85 3.91 0.22", "C 0.69 -1.93 -0.97", "C 1.86 -2.50 -0.36", "C 2.02 0.37 0.97", "C 3.10 -0.36 0.36", "C 0.62 2.53 0.81", "C 1.88 1.80 0.80", "C 0.62 3.92 0.46", "C 3.05 -1.76 0.00", "C 4.31 0.35 0.22", "C 3.08 2.50 0.46", "C -3.08 -2.50 -0.46", "C -3.10 0.36 -0.36", "C -2.02 -0.37 -0.97", "C -3.05 1.76 0.00", "C -0.62 -3.92 -0.46", "C -1.88 -1.80 -0.81", "C -0.62 -2.53 -0.80", "H -1.44 0.16 -1.76", "H -0.86 1.17 1.76", "H 1.44 -0.17 1.76", "H 0.87 -1.17 -1.76"]}, "run_times": ["relaxation with r²SCAN+rVV10 in our DFT code (2 atoms): 4 s on 8 vCPUs (AMD EPYC).", "starting structures, relaxed by the learned potential PET-MAD-S 1.6 (74 atoms): 76 s on 4 vCPUs (AMD EPYC).", "r²SCAN+rVV10 relaxations in our DFT code, with searches for lower electronic states, 16 runs (74 to 75 atoms): 94 to 251 s each on 16 vCPUs (AMD EPYC).", "a search for resting places and paths, by the learned potential PET-MAD-S 1.6 (75 atoms): 918 s on 8 vCPUs (Intel Xeon).", "r²SCAN+rVV10 climbing elastic band in our DFT code, with a search for lower electronic states at its top, 2 runs (75 atoms): 318 to 407 s each on 16 vCPUs (AMD EPYC).", "single points in our DFT code, with searches for lower electronic states, by r²SCAN+rVV10, rev-vdW-DF2, RPBE, 5 runs (1 to 75 atoms): 99 to 448 s each on 16 vCPUs (AMD EPYC, Intel Xeon).", "HSE06+rVV10 single point in our DFT code, started from r²SCAN+rVV10's, with searches for lower electronic states, 5 runs (1 to 75 atoms): 21 to 33 s each on one H200.", "single points in our DFT code, with searches for lower electronic states, by r²SCAN+rVV10 (74 atoms): 194 s on 16 vCPUs (AMD EPYC).", "r²SCAN+rVV10 relaxation of the solid metal in our DFT code (2 atoms): 53 s on 8 vCPUs (AMD EPYC)."]}